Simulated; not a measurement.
{"series": "Exchange of hydroxide, oxide or water for L, with a charge of 0, to give As(III) with 2 × L, at a net charge of 0", "what_changes": "the ligand L", "about": "These values are gathered from the members' own records, and the series may have further members that aren't given here. A pair of members is compared in the methods that have both. The methods disagree on it if two put it in opposite orders, each by more than any stated margin, and it's otherwise too close to tell if one is within that margin. Signs are counted likewise. A percentage is null where the mean size is within the margin. Agreement between methods doesn't show that they're right.", "quantities": [{"quantity": "log₁₀ K of exchange, with 12 outer waters", "methods_and_checks": ["Single points in def2-TZVPD and SMD water, with any CCSD(T) in a local approximation (DLPNO) and near its basis limit, on B3LYP-D4's structures and vibrations of the lowest forms that a learned potential proposed, at 25 °C. Any CCSD(T) has ωB97M-V's outer waters. All methods share their arrangements, which scatter by about 6 kJ/mol a solute, so small differences between members may be chance. We found too few measured constants of this sort to check it. As a rough guide, this is the check of our binding constants. Against 553 binding constants that were measured, or follow from measured constants, ωB97M-V's values with 12 outer waters were 2.5 powers of ten off on average (50% of their mean size), with a mean error of +1.8."], "members": [{"member": "acetate, as C₂H₄O₂", "note": "[As(C₂H₃O₂)(OH)₂] + C₂H₄O₂ ⇌ [As(C₂H₃O₂)₂(OH)(H₂O)].", "ωB97M-V": -4.3, "PBE0-D3(BJ)": -6.0, "r²SCAN-D4": -5.8}, {"member": "glycinate, as C₂H₅NO₂", "note": "[As(C₂H₄NO₂)(OH)₂] + C₂H₅NO₂ ⇌ [As(C₂H₄NO₂)₂(OH)] + H₂O. Its record lists a doubt.", "ωB97M-V": -6.7, "PBE0-D3(BJ)": -6.6, "r²SCAN-D4": -7.7, "CCSD(T)": -6.3}, {"member": "phosphate, as H₃PO₄", "note": "[As(H₂PO₄)(OH)₂] + H₃PO₄ ⇌ [As(H₂PO₄)₂(OH)] + H₂O.", "ωB97M-V": -1.9, "PBE0-D3(BJ)": -1.8, "r²SCAN-D4": -2.3, "CCSD(T)": -2.6}, {"member": "silicate, as H₄SiO₄", "note": "[As(H₃SiO₄)(OH)₂] + H₄SiO₄ ⇌ [As(H₃SiO₄)₂(OH)] + H₂O.", "ωB97M-V": -2.4, "PBE0-D3(BJ)": -2.7, "r²SCAN-D4": -3.6, "CCSD(T)": -2.4}], "agreement": {"margin": 0.5, "all methods": {"on_each_member's_sign": {"agree": 4, "disagree": 0}, "on_each_pair's_order": {"agree": 5, "disagree": 0, "too_close_to_tell": 1}}, "PBE0-D3(BJ) against ωB97M-V": {"on_each_member's_sign": {"agree": 4, "disagree": 0}, "on_each_pair's_order": {"agree": 5, "disagree": 0, "too_close_to_tell": 1}, "mean_difference": -0.45, "mean_absolute_difference_as_percent_of_the_mean_size": 14.4, "mean_absolute_difference_in_changes_between_members_as_percent_of_their_mean_size": 35.6}, "r²SCAN-D4 against ωB97M-V": {"on_each_member's_sign": {"agree": 4, "disagree": 0}, "on_each_pair's_order": {"agree": 5, "disagree": 0, "too_close_to_tell": 1}, "mean_difference": -1.02, "mean_absolute_difference_as_percent_of_the_mean_size": 26.8, "mean_absolute_difference_in_changes_between_members_as_percent_of_their_mean_size": 21.5}, "CCSD(T) against ωB97M-V": {"on_each_member's_sign": {"agree": 3, "disagree": 0}, "on_each_pair's_order": {"agree": 2, "disagree": 0, "too_close_to_tell": 1}, "mean_difference": -0.1, "mean_absolute_difference_as_percent_of_the_mean_size": 10.0, "mean_absolute_difference_in_changes_between_members_as_percent_of_their_mean_size": 22.9}}}, {"quantity": "log₁₀ K of exchange, with no outer waters", "methods_and_checks": ["Single points in def2-TZVPD and SMD water, with any CCSD(T) in a local approximation (DLPNO) and near its basis limit, on B3LYP-D4's structures and vibrations of the lowest forms that a learned potential proposed, at 25 °C. Each species' form was chosen by ωB97M-V, allowing for outer waters, and so needn't be its lowest without them, or in another method. We found too few measured constants of this sort to check it. As a rough guide, this is the check of our binding constants. Against 553 binding constants that were measured, or follow from measured constants, ωB97M-V's values with no outer waters were 9.3 powers of ten off on average (185% of their mean size), with a mean error of +9.3."], "members": [{"member": "acetate, as C₂H₄O₂", "note": "[As(C₂H₃O₂)(OH)₂] + C₂H₄O₂ ⇌ [As(C₂H₃O₂)₂(OH)] + H₂O.", "ωB97M-V": -3.7, "PBE0-D3(BJ)": -3.8, "r²SCAN-D4": -3.5, "LC-ωPBE-D3(BJ)": -4.0, "CCSD(T)": -3.2}, {"member": "glycinate, as C₂H₅NO₂", "note": "[As(C₂H₄NO₂)(OH)₂] + C₂H₅NO₂ ⇌ [As(C₂H₄NO₂)₂(OH)] + H₂O. Its record lists a doubt.", "ωB97M-V": -4.2, "PBE0-D3(BJ)": -3.1, "r²SCAN-D4": -3.5, "LC-ωPBE-D3(BJ)": -4.1, "CCSD(T)": -3.8}, {"member": "phosphate, as H₃PO₄", "note": "[As(H₂PO₄)(OH)₂] + H₃PO₄ ⇌ [As(H₂PO₄)₂(OH)] + H₂O.", "ωB97M-V": 0.5, "PBE0-D3(BJ)": 0.9, "r²SCAN-D4": 0.1, "LC-ωPBE-D3(BJ)": 1.3, "CCSD(T)": -0.1}, {"member": "silicate, as H₄SiO₄", "note": "[As(H₃SiO₄)(OH)₂] + H₄SiO₄ ⇌ [As(H₃SiO₄)₂(OH)] + H₂O.", "ωB97M-V": -1.1, "PBE0-D3(BJ)": -0.7, "r²SCAN-D4": -1.1, "LC-ωPBE-D3(BJ)": -0.6, "CCSD(T)": -1.1}], "agreement": {"margin": 0.5, "all methods": {"on_each_member's_sign": {"agree": 3, "disagree": 0, "too_close_to_tell": 1}, "on_each_pair's_order": {"agree": 5, "disagree": 1}}, "PBE0-D3(BJ) against ωB97M-V": {"on_each_member's_sign": {"agree": 3, "disagree": 0, "too_close_to_tell": 1}, "on_each_pair's_order": {"agree": 5, "disagree": 0, "too_close_to_tell": 1}, "mean_difference": 0.45, "mean_absolute_difference_as_percent_of_the_mean_size": 21.1, "mean_absolute_difference_in_changes_between_members_as_percent_of_their_mean_size": 21.6}, "r²SCAN-D4 against ωB97M-V": {"on_each_member's_sign": {"agree": 3, "disagree": 0, "too_close_to_tell": 1}, "on_each_pair's_order": {"agree": 5, "disagree": 0, "too_close_to_tell": 1}, "mean_difference": 0.125, "mean_absolute_difference_as_percent_of_the_mean_size": 13.7, "mean_absolute_difference_in_changes_between_members_as_percent_of_their_mean_size": 21.0}, "LC-ωPBE-D3(BJ) against ωB97M-V": {"on_each_member's_sign": {"agree": 3, "disagree": 0, "too_close_to_tell": 1}, "on_each_pair's_order": {"agree": 5, "disagree": 0, "too_close_to_tell": 1}, "mean_difference": 0.275, "mean_absolute_difference_as_percent_of_the_mean_size": 17.9, "mean_absolute_difference_in_changes_between_members_as_percent_of_their_mean_size": 22.2}, "CCSD(T) against ωB97M-V": {"on_each_member's_sign": {"agree": 3, "disagree": 0, "too_close_to_tell": 1}, "on_each_pair's_order": {"agree": 5, "disagree": 0, "too_close_to_tell": 1}, "mean_difference": 0.075, "mean_absolute_difference_as_percent_of_the_mean_size": 15.8, "mean_absolute_difference_in_changes_between_members_as_percent_of_their_mean_size": 22.2}}}, {"quantity": "the product's shortest bond from the centre to that ligand, in Å", "methods_and_checks": ["B3LYP-D4 in C-PCM water, with no outer waters. Each species' form was chosen by ωB97M-V, allowing for outer waters, and so needn't be its lowest without them, or in another method."], "members": [{"member": "acetate, as C₂H₄O₂", "note": "In [As(C₂H₃O₂)₂(OH)].", "B3LYP-D4": 1.866}, {"member": "glycinate, as C₂H₅NO₂", "note": "In [As(C₂H₄NO₂)₂(OH)].", "B3LYP-D4": 1.91}, {"member": "phosphate, as H₃PO₄", "note": "In [As(H₂PO₄)₂(OH)].", "B3LYP-D4": 1.87}, {"member": "silicate, as H₄SiO₄", "note": "In [As(H₃SiO₄)₂(OH)].", "B3LYP-D4": 1.8}]}]}